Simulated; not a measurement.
{"formula": "Fe6Zn2Al", "space_group": "C2/m", "property": "Bader charges", "method": {"name": "r²SCAN, with Bader's analysis of the density", "program": "our DFT code", "known_error": "In our tests on over 100 crystals, our DFT code's and VASP's mean charges of an element differed by 0.01 e in the median, and by about 0.3 e at most, in perchlorates, where our DFT code's match a calculation with all the electrons."}, "notes": ["Sites are numbered by element in the order of the structure's list, and are given only where an element's atoms differ by 0.05 e or more.", "A Bader charge is not an oxidation state: in a salt it's usually smaller, and in an alloy it also counts how the atoms share the space.", "Our own script averages the atoms' charges, and gives any maximum of the density on a bond between two like atoms of a non-metal or metalloid to those atoms.", "Electrons between the atoms, as in an electride, count as an atom's unless the density has a maximum there.", "The remaining notes are on the crystal's structure and ground state.", "r²SCAN puts the magnetic metals Cr, Fe and Co too low in energy beside many of their compounds, so one that has been made can seem unstable, most of all where that element is among its competing phases.", "r²SCAN can give a metal moments that are too large, or that the real one lacks, and can choose the wrong order."], "values": {"mean_charges_e": {"Fe": -0.2, "Zn": -0.08, "Al": 1.34}, "charges_of_unlike_sites_e": {"Fe1": -0.42, "Fe2": -0.08}, "mean_basin_volumes_Å3": {"Fe": 13.1, "Zn": 12.5, "Al": 8.1}}, "structure": {"cell": {"a": 4.473, "b": 13.023, "c": 4.306, "beta": 117.37}, "sites": [["Fe", "4i", 0.3525, 0, 0.1752], ["Fe", "8j", 0.1586, 0.3325, 0.3336], ["Zn", "4g", 0, 0.1627, 0], ["Al", "2c", 0, 0, 0.5]], "relaxed_in": "r²SCAN", "starting_structure": "a calculated one from the Alexandria database"}, "ground_state": {"method": "r²SCAN", "program": "our DFT code", "energy_above_hull_meV_per_atom": 99, "magnetic_order": "ferromagnetic"}, "run_times": {"this_property": ["Our DFT code, r²SCAN single point with Bader charges (9 atoms, 864 k-points, spin-polarised): 94 s on 16 vCPUs (Intel Xeon)."]}}